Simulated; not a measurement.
{"what": "Modifying a surface, as before an etch: added HF, on a rearranged form of fluorinated monoclinic ZrO₂(-111), with F", "coverage": "2 HF molecules in the cell, which is 1.5 per nm², or 2/3 for each (1×1) cell of the unreconstructed face", "series": "The coverage changes, through 1, 2, 4, 6 and 8 in the cell.", "method": "Plane-wave PAW DFT in our DFT code, with a smooth cutoff centred on 570 eV, a Γ-centred 2×2 mesh, a dipole correction, and Gaussian smearing of 0.02 eV, extrapolated to zero. Slabs and gases were relaxed in r²SCAN+rVV10. RPBE, rev-vdW-DF2 and HSE06 are single points on the r²SCAN+rVV10 structures and lattice, and of those only rev-vdW-DF2 has dispersion. The cell keeps the untreated lattice, so a modified layer can be strained. Energies have no zero-point, thermal or spin–orbit terms, and none is a barrier. Each slab's energy had a search for lower electronic states, spin-polarised ones included (a lighter one in HSE06). Each gas is the lowest of a few shapes, in each functional's own lowest spin, which needn't be the measured ground state.", "starting_surface": "Zr₃₆F₄₈O₄₈, over 133.1 Å². The slab was cut from the bulk crystal, with 3 trilayers, of which the lowest is held. Some of the top layer's O were each exchanged for two F, at places that were sought with the learned potential PET-MAD and ranked in r²SCAN+rVV10. That layer is an oxyfluoride, with about a quarter of the F below the surface. Its back has the same ending, which is held too. All that, and any count in its name, describes the surface as it was first made. A further search with nothing added, on learned potentials and then in DFT, found a rearranged form, which is the start here. Its energy against the first, in eV a cell, is -1.83 in r²SCAN+rVV10, -3.66 in RPBE and -2.19 in rev-vdW-DF2. Back bonds broken: 12 Zr–O and 12 Zr–F. New ones: 8 Zr–F and 9 Zr–O. Some F has gone into the slab, down to 2.4 Å under the first form's top cation. Atoms other than H, N, O, S and halogens that lie over 1.2 Å from the first places that they best match: 1 Zr (up to 2.0 Å; 1 lifted, by up to 1.9). Its top, from which heights count, lies 1.7 Å above the first form's. A real surface needn't have this form.", "search": "Basin hopping with short anneals, on the learned potentials PET-MAD-XS and PET-MAD-S (1.6), which have no spin, tried 4,134 structures, with the added atoms on the surface, in its bonds and beneath it. The lowest from a search that began on the surface as it was first made was a start and a candidate too. The lowest structures on like materials and at a neighbouring coverage (after a further search) were also tried here, first on a learned potential. The structure shown was missed by this coverage's own search, and made for this case from another coverage's or a like surface's lowest. The surface's own atoms could move, but none was added or lost. A structure didn't count if a molecule had come off (but for a hydride that hydrogen bonds hold), if two like added atoms had bonded, if one lay among the held atoms, or if it stood over 6 Å above the starting top. DFT calculated 19 of them and relaxed 11, with PET-MAD-S choosing the optimiser's steps. The lowest in this cell needn't be the real surface's form, nor one that it can reach.", "known_errors": "This surface's values haven't been checked against measurements. On elemental metals, r²SCAN+rVV10 overbound 14 measured adatoms by a mean 12% of their bonds (0.41 eV), and RPBE erred by 5%. Against nine measured enthalpies of reactions among main-group gases, the bare electronic energies were off by a mean 2% (0.16 eV) in r²SCAN+rVV10, 8% in RPBE, 5% in rev-vdW-DF2 and 2% in HSE06. Against four of tungsten's fluorides, which also lack spin–orbit coupling, r²SCAN+rVV10 overbound by a mean 7% (0.9 eV). Removal energies haven't been checked against measurements, and aren't etch rates. They can jump by several eV between coverages, with how well the hole heals. Of about 1,600 whose remaining atoms another calculation also reached, a fifth were over 10% lower with the rest in its lowest known form. RPBE's removal energies can be far below the others'. In one test each on Si, TiN and HfO₂, relaxing the slabs in RPBE at its own volume raised them by 1, 5 and 19% (up to 0.65 eV), which closed under a fifth of that difference. A second search, twice as hard and from another seed, ended over 0.05 eV a cell above or below the first in 3 of 78 plain overlayers, and in 33 of 76 rebuilt layers. Those 33 differed by a median 3% of the mean reaction energy (0.04 eV), and four by over 10%. On the same structures and one k-point, VASP differed from our DFT code by a mean 0.7% in both 173 reaction energies (0.01 eV) and 100 removal energies (0.03 eV). Lower structures can still have been missed. A rebuilt layer's shift of levels depends on the structure that its search ended in, which all the methods share. In 76 such layers a second search moved it by a mean 22% (0.24 eV) in r²SCAN+rVV10, and by up to 2 eV, with a change of sign. It moved 78 plain overlayers' shifts by a mean 4%, and seven of those by 0.05 to 0.5 eV.", "lowest_structure_in_r²SCAN+rVV10": "Back bonds broken in the cell: 20 (11 of them to the starting surface's bridging OH, NHₓ or F). Added atoms that lie beneath a neighbour, other than H on N, O or a halogen: 0. Atoms other than H, N, O, S and halogens that lie over 1.2 Å from the starting places that they best match: 3 Zr (up to 3.3 Å). Still whole: 0 of the 2 HF. New bonds among the surface's own atoms: 5 Zr–F and 9 Zr–O. Formed, and still on the surface: 1 H₂O (1 bonded to an atom of the surface).", "reaction_energies_eV (negative is downhill)": [{"reaction": "HF(g) → HF(surface, split or whole)", "mean_from_the_starting_surface": {"r²SCAN+rVV10": -1.22, "RPBE": -1.13, "rev-vdW-DF2": -1.17, "HSE06": -1.24}, "methods_on_its_sign": "they agree", "mean_from_1_to_2_in_the_cell": {"r²SCAN+rVV10": -1.25, "RPBE": -2.08, "rev-vdW-DF2": -1.44, "HSE06": -1.72}}], "taking_off_an_atom": {"about": "The energy to take one atom of the surface into the gas, alone or with ligands from within 5 Å. PET-MAD-S ranked up to 12 unlike atoms that have enough within that reach, mostly with only their own and the nearest others, and DFT relaxed what the easiest of those left behind. That had no further search, so each value is an upper bound on its reaction's energy in this cell. A lone atom was taken from a modified site. Bonds and moves are net changes, since a like atom can drop into the hole. Only these products were tried.", "from_this_surface": [{"leaves_as": "ZrF₄(g)", "its_unpaired_electrons_in_r²SCAN+rVV10": 0, "energy_eV": {"r²SCAN+rVV10": 2.61, "RPBE": 1.15, "rev-vdW-DF2": 2.14, "HSE06": 1.99}, "methods_on_the_sign": "they agree", "bonds_cut": {"Zr–F": 3}, "its_ligands": "It had 4 of its 4 ligands already.", "atoms_tried": 2, "largest_move_of_the_rest_Å": 0.45}, {"leaves_as": "H₂O(g)", "its_unpaired_electrons_in_r²SCAN+rVV10": 0, "energy_eV": {"r²SCAN+rVV10": 1.59, "RPBE": 0.47, "rev-vdW-DF2": 1.31, "HSE06": 1.13}, "methods_on_the_sign": "they agree", "bonds_cut": {"Zr–O": 1}, "its_ligands": "It had 2 of its 2 ligands already.", "atoms_tried": 1, "largest_move_of_the_rest_Å": 1.15, "with_the_rest_in_its_lowest_known_form": {"about": "Another calculation reached a lower structure of the remaining atoms, as the surface with O replaced by 2 F (1 in the cell). Getting there from this one may take several hops, which weren't calculated.", "energy_eV": {"r²SCAN+rVV10": 1.12, "RPBE": 1.89, "rev-vdW-DF2": 1.38, "HSE06": 1.58}}}]}, "the_modified_layer": {"about": "All in r²SCAN+rVV10, as means over each group. For the surface's own atoms, two numbers are the values before and after the modification. Bonds are judged by distance. A back bond joins two of the starting surface's atoms, other than H and terminal groups, and counts as broken once it's 25% longer or another atom has gone into it. ICOHP (more negative for a stronger covalent bond, and not a bond energy) and the bond order ICOBI come from our DFT code's own, still provisional projection, and compare only between bonds of the same elements. Bader's charges are left out where their basins are in doubt. Löwdin's depend on the projection, and show only trends. The starting surface already has atoms like the added ones, so which count as added, here and in the structure, goes only by matching their places, and differs from the net change. That also counts any contact that has only slipped across our limit for a bond, with hardly a move.", "added_atoms": [{"atoms": "1 F, bonded to 1 Zr", "height_over_those_Å": 1.13, "Bader_charge_e": -0.68, "Löwdin_charge_e": -0.43, "F–Zr": {"length_Å": 1.896, "ICOHP_eV": -6.88, "ICOBI": 0.88}}, {"atoms": "1 F, bonded to 2 Zr", "height_over_those_Å": -0.42, "Bader_charge_e": -0.76, "Löwdin_charge_e": -0.47, "F–Zr": {"length_Å": 2.151, "ICOHP_eV": -3.42, "ICOBI": 0.37}}, {"atoms": "2 H, bonded to 1 O", "height_over_those_Å": 0.49, "Bader_charge_e": 0.66, "Löwdin_charge_e": 0.44, "H–O": {"length_Å": 0.979, "ICOHP_eV": -9.04, "ICOBI": 0.73}}], "net_change_in_the_count_of_F_atoms, by_their_bonds_to_atoms_other_than_H": {"F with 2": 7, "F with 3": -5}, "lowest_and_highest_added_atom_over_the_starting_top_Å": [-4.58, 0.77], "mean_distance_to_the_nearest_like_added_atom_Å": {"F": 7.82, "H": 1.57}, "the_surface's_atoms": [{"atoms": "1 lifted O, bonded to 2 H of the added atoms", "rise_Å": 2.37, "Bader_charge_e": [-1.31, -1.23], "change_of_Löwdin_charge_e": 0.09, "back_bonds_an_atom": {"before": 3.0, "kept": 1.0, "broken": 2.0}, "kept_back_bonds": {"to": "Zr", "length_Å": [2.172, 2.25], "ICOHP_eV": [-3.82, -3.29], "ICOBI": [0.5, 0.407]}}, {"atoms": "3 Zr, bonded to 1 F of the added atoms", "rise_Å": 0.53, "Bader_charge_e": [2.75, 2.79], "change_of_Löwdin_charge_e": 0.05, "back_bonds_an_atom": {"before": 6.0, "kept": 4.7, "broken": 1.3, "new": {"F": 0.3}}, "kept_back_bonds": {"to": "F, O", "length_Å": [2.139, 2.179], "ICOHP_eV": [-3.92, -3.59], "ICOBI": [0.478, 0.437]}}], "broken_back_bonds_in_the_cell": 20}, "levels_eV": {"about": "The edges are the highest filled and lowest empty levels on the mesh, from the vacuum over the top face. The whole slab's are often states of its untreated back, so the upper half's take only levels with a third or more of their weight above about the starting slab's middle, and can jump by 1 eV or more as a level crosses that share. They are a thin slab's, which may be surface states, and aren't the bulk's ionisation energy or electron affinity.", "edges": {"r²SCAN+rVV10": {"before": {"whole_slab": [-9.17, -4.96], "upper_half": [-9.17, -4.47]}, "after": {"whole_slab": [-9.6, -5.13], "upper_half": [-9.6, -4.74]}}, "HSE06": {"before": {"whole_slab": [-10.05, -4.7], "upper_half": [-10.05, -4.17]}, "after": {"whole_slab": [-10.49, -4.88], "upper_half": [-10.49, -4.36]}}}, "rise_of_the_vacuum_level_over_the_held_atoms'_potential": {"r²SCAN+rVV10": 0.21, "RPBE": 0.21, "rev-vdW-DF2": 0.2, "HSE06": 0.22}}, "other_structures": {"others_that_r²SCAN+rVV10_relaxed_to_within_0.01_to_0.2_eV_a_cell": 0, "some_with_other_sites_or_bonds (which needn't be the next lowest)": [{"r²SCAN+rVV10_energy_above_this_one_eV_a_cell": 0.22, "added_atoms": "1 F bonded to 1 H and 1 Zr; 1 F bonded to 2 Zr; 1 H bonded to 1 F; 1 H bonded to 1 O. Broken bonds of the surface's own: 0."}, {"r²SCAN+rVV10_energy_above_this_one_eV_a_cell": 0.35, "added_atoms": "1 F bonded to 1 H and 1 Zr; 1 F bonded to 2 Zr; 1 H bonded to 1 F; 1 H bonded to 1 O. Broken bonds of the surface's own: 2."}]}, "structure": {"about": "Relaxed in r²SCAN+rVV10, in Cartesian Å, and without its 57 deepest atoms.", "cell": [[11.97, 0.0, 0.0], [-4.981, 11.115, 0.0], [0.0, 0.0, 30.0]], "added": ["F 5.00 9.42 15.31", "H 7.77 1.81 13.28", "H 6.48 1.01 12.85", "F 6.58 3.94 9.96"], "others": ["F 7.38 7.63 14.88", "F -4.32 10.58 14.72", "Zr 6.50 9.16 14.19", "F 3.41 3.48 14.07", "F -1.44 3.78 13.19", "F 5.32 7.83 12.91", "F 4.89 0.60 12.88", "F 5.65 10.53 12.70", "O 7.40 1.26 12.57", "F 7.88 9.05 12.42", "F 1.79 4.71 12.31", "F 5.56 3.38 12.29", "Zr 3.65 3.60 12.21", "F 8.24 3.68 11.91", "F 2.07 7.45 11.82", "F 1.07 9.90 11.81", "F 6.77 6.19 11.77", "F 0.36 2.57 11.72", "F -1.72 9.46 11.57", "O 3.15 1.73 11.44", "O 3.92 5.48 11.35", "F -2.31 5.60 11.34", "Zr -1.47 3.63 11.32", "O 9.71 1.71 11.08", "O 4.02 9.13 11.07", "Zr -0.57 11.10 11.05", "Zr 4.94 7.17 10.98", "Zr 5.14 10.82 10.73", "F -0.04 4.99 10.54", "Zr 7.71 2.17 10.54", "Zr 1.91 5.80 10.53", "O 0.25 0.11 10.52", "Zr -3.58 9.45 10.50", "F 5.75 1.46 10.48", "F 6.37 8.83 10.47", "Zr 2.17 9.10 10.29", "Zr 1.54 1.74 10.24", "Zr 7.93 5.57 10.22", "O 8.08 0.11 9.94", "O 2.37 3.77 9.92", "O -3.30 7.53 9.83", "F 0.78 7.57 9.82", "O -2.32 11.03 9.72", "O 9.03 3.75 9.64", "O 3.26 7.23 9.62", "O 0.42 10.19 9.44", "O 6.08 6.46 9.40", "F -0.32 2.69 9.38", "O 5.22 10.41 8.68", "F 4.49 2.83 8.65", "F -1.22 6.50 8.61", "O 7.34 2.00 8.33", "O 1.63 5.64 8.30", "O -3.98 9.46 8.30", "O 1.74 1.87 8.13", "O 2.48 9.29 8.13", "O 8.12 5.62 8.06", "Zr 2.77 3.86 7.84", "Zr 8.45 0.15 7.83", "Zr -2.91 7.59 7.77", "O -1.57 9.13 7.61", "O 4.07 5.40 7.59", "O 9.74 1.75 7.58", "Zr 8.61 3.58 7.54", "Zr 2.95 7.25 7.53", "Zr -2.67 10.97 7.51", "Zr 0.40 9.75 7.42", "Zr 6.03 6.05 7.38", "O 4.26 0.46 7.33", "O 4.90 7.86 7.31", "O -1.38 4.15 7.27", "Zr -0.30 2.34 7.26", "Zr 6.18 9.44 7.14", "Zr 5.59 1.99 7.09", "Zr -0.09 5.71 7.08"]}, "run_times": ["r²SCAN+rVV10 relaxation of the starting surface in our DFT code, with other functionals' single points, 2 runs (132 atoms): 1,147 to 1,765 s each on 16 vCPUs (AMD EPYC, AMD EPYC 9755).", "r²SCAN+rVV10 relaxations of a gas in our DFT code, with other functionals' single points, 3 runs (2 to 5 atoms): 324 to 1,851 s each on 8 vCPUs (AMD EPYC, Intel Xeon).", "relaxations with the treatment undone, on the learned potential PET-MAD-S (1.6): 51 s on 16 vCPUs (AMD EPYC 9755).", "HSE06 single points in our DFT code, from r²SCAN+rVV10's states (132 atoms): 3,235 s on 32 vCPUs (AMD EPYC 9755).", "basin hopping on the learned potentials PET-MAD-XS and PET-MAD-S (1.6), 4 runs (136 atoms): 1,263 to 2,256 s each on 16 vCPUs (AMD EPYC, Intel Xeon).", "r²SCAN+rVV10 relaxations of a coverage's candidates in our DFT code, with other functionals' single points, 2 runs (136 atoms): 2,379 to 3,295 s each on 16 vCPUs (AMD EPYC, AMD EPYC 9755).", "relaxations with a learned potential, and not DFT, 3 runs (136 atoms): 1 to 2 s each on one shared H100.", "r²SCAN+rVV10 relaxations of the surfaces that products leave behind, in our DFT code, with other functionals' single points (131 atoms): 3,223 s on 16 vCPUs (Intel Xeon 6975P-C).", "HSE06 single points in our DFT code, from r²SCAN+rVV10's states (136 atoms): 138 s on one H100."]}